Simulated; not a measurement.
{"formula": "Sc8As4S3", "space_group": "C2/m", "property": "surface energy and work function", "of": {"face": "(0 1 0)", "terminations": ["Sc4As2S2, with Sc4As2S at 2.66 Å beneath it as cut", "Sc4As2S, with Sc4As2S2 at 2.66 Å beneath it as cut"]}, "method": {"name": "r²SCAN on a slab", "program": "dft", "known_error": "In our r²SCAN tests, work functions were 0.2 eV too low on average and up to 0.7 (37 faces of 16 crystals), and five elements' mean surface energies within 21% of measurement; compounds' are untested."}, "notes": ["The surface stress is rough: in our test on one face of a metal, it went from 0.8 to 1.9 N/m with the mesh and the thickness.", "The cut breaks 7.0 Sc–As (2.66 Å) and 5.3 Sc–S (2.66 Å) bonds per nm², for the two new faces together.", "The slab's two sides differ, so its energy and stress are their means, and any pair of numbers is in the order of the terminations.", "The slab is bare and stoichiometric. A learned potential (PET-OMat) chose its cut and starting positions, from which r²SCAN relaxed it, with its middle held. A reconstruction may have been missed, and no other thickness was tried."], "values": {"mean_surface_energy_J_per_m2": 0.69, "work_function_eV": [3.45, 3.26], "mean_tensile_surface_stress_averaged_over_directions_N_per_m": 1.7, "outer_atoms_move_out_from_slab_middle_A": [{"Sc": {"least": -0.33, "greatest": -0.09}, "As": 0.24, "S": 0.0}, {"Sc": -0.14, "As": {"least": 0.14, "greatest": 0.25}, "S": 0.1}]}, "structure": {"cell": {"a": 10.638, "b": 10.65, "c": 7.512, "beta": 134.74}, "sites": [["Sc", "4g", 0, 0.2493, 0], ["Sc", "4h", 0, 0.25, 0.5], ["Sc", "4i", 0.2456, 0, 0.4945], ["Sc", "4i", 0.2488, 0, 0.9966], ["As", "2a", 0, 0, 0], ["As", "2d", 0, 0.5, 0.5], ["As", "4e", 0.25, 0.25, 0], ["S", "2c", 0, 0, 0.5], ["S", "4f", 0.25, 0.25, 0.5]], "relaxed_in": "r²SCAN", "starting_structure": "a calculated one from the Alexandria database", "slab": {"atoms": 30, "thickness_A": 10.6, "surface_cell": {"a": 7.51, "b": 7.56, "gamma": 90.2}}}, "ground_state": {"method": "r²SCAN", "program": "dft", "energy_above_hull_meV_per_atom": 39, "magnetic_order": "none"}, "run_times": {"this_property": ["The learned potential PET-OMat, first guess at the structure, which DFT may not use (15 atoms): 8 s on 4 vCPUs (Intel Xeon).", "The learned potential PET-OMat, screening and relaxations of candidate slabs, 3 runs (at most 112 atoms): from 38 s (1 face) to 2.0 min (12 faces) on 16 vCPUs, summing to 3.4 min.", "r²SCAN relaxation in a fixed cell, 2 runs (30 atoms, 25 k-points, cell with vacuum): 80 s (6 steps) and 90 s (4 steps) on 4 vCPUs (AMD EPYC 9R45).", "r²SCAN relaxation in a fixed cell (30 atoms, 25 k-points, cell with vacuum, 7 steps): 62 s on 16 vCPUs (AMD EPYC).", "r²SCAN single point, 4 runs: from 2.2 min to 9.9 min (both of those: 30 atoms, 64 k-points, cell with vacuum) on 4 vCPUs, summing to 18 min.", "r²SCAN single point, 2 runs: 55 s (15 atoms, 704 k-points) and 2.6 min (30 atoms, 64 k-points, cell with vacuum) on 16 vCPUs.", "Together these used 3.5 vCPU-hours.", "These runs were for 3 cuts of its faces together."]}}